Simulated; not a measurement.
{"formula": "K2Si4O9", "space_group": "P6_3/m", "property": "relaxed structure and ground state", "method": {"name": "vdW-DF2", "program": "VASP 6.6.1", "in_general": "The crystal is relaxed with density functional theory in VASP, a plane-wave PAW code, using vdW-DF2, a nonlocal van der Waals functional, with spin. DFT starts from a learned potential's guess (PET-MAD or PET-OMat) where that lies near the starting structure, and from the starting structure too where the guess goes far. A few collinear magnetic orders are tried wherever a moment survives, and the relaxation keeps the starting symmetry unless such an order lowers it. All this is at 0 K, for perfectly ordered crystals, without zero-point energy, spin–orbit coupling or a Hubbard U. VASP gives the energies, forces and stresses, and our own optimiser moves the atoms and the cell, with the stress corrected for the finite cutoff."}, "values": {"volume_Å3_per_atom": 12.68, "density_g_per_cm3": 2.92, "formation_energy_eV_per_atom": -2.769, "band_gap_eV": 4.51, "least_direct_gap_eV": 4.8, "magnetic_order": "none"}, "structure": {"cell": {"a": 6.732, "c": 9.689}, "sites": [["K", "4f", "1/3", "2/3", 0.0596], ["Si", "2b", 0, 0, 0], ["Si", "6h", 0.3659, 0.1319, 0.25], ["O", "6h", 0.4911, 0.4179, 0.25], ["O", "12i", 0.0229, 0.7895, 0.6063]], "relaxed_in": "vdW-DF2", "starting_structure": "a measured one from the Crystallography Open Database", "before_relaxation": {"space_group": "P6_3/m", "cell": {"a": 6.612, "c": 9.51}, "sites": [["K", "4f", "1/3", "2/3", 0.0578], ["Si", "2b", 0, 0, 0], ["Si", "6h", 0.3653, 0.1319, 0.25], ["O", "6h", 0.4915, 0.4181, 0.25], ["O", "12i", 0.023, 0.7909, 0.6061]]}}, "measured": ["Measured at an unlisted temperature: a = 6.612 Å and c = 9.510 Å (Swanson and Prewitt, American Mineralogist 68, 581, 1983; COD 9000877). That crystal was made under high pressure. The relaxed volume is 5.6% larger. In the measured cell, the relaxed fractional coordinates put every atom within 0.02 Å of its measured place."], "notes_on_the_results": {"notes": ["Relaxed K₂Si₄O₉: space group P6_3/m, 30 atoms in the primitive cell, 12.68 Å³ per atom, 2.92 g/cm³", "Neighbours: K has 12 O at 2.83 to 3.38 Å. Si1 has 6 O at 1.82 Å [SiO₆ octahedron]. Si2 has 4 O (2 at 1.62, 1 at 1.67 and 1 at 1.69 Å) [SiO₄ tetrahedron, angles 104 to 119°]. O1 has 2 Si at 1.67 and 1.69 Å (134° apart) and 4 K (2 at 3.02 and 2 at 3.38 Å). O2 has 2 Si at 1.62 and 1.82 Å (141° apart) and 2 K at 2.83 and 3.06 Å. The shortest Si–Si distance is 3.10 Å, K–Si 3.49 Å and K–K 3.69 Å.", "Formation energy: −2.769 eV per atom, from bcc K (space group Im-3m), Si (space group Fd-3m) and O₂ molecules.", "Magnetism: no moments survive from a start with parallel spins.", "Band gap (vdW-DF2): 4.51 eV, indirect, from M to Γ. The least direct gap is 4.80 eV, at Γ."]}, "run_times": {"this_calculation": ["The learned potential PET-MAD, first guess at the structure, which DFT may not use (30 atoms): 11 s on 4 vCPUs (AMD EPYC).", "VASP, vdW-DF2 single point, 2 runs (30 atoms): 64 s (75 k-points) and 84 s (18 k-points, spin-polarised, light settings) on 32 vCPUs.", "The learned potential PET-OMat, finite-difference Hessian to precondition DFT's relaxation (30 atoms): 10 s on 4 vCPUs (Intel Xeon).", "VASP, vdW-DF2 relaxation (30 atoms, 18 k-points, 4 steps): 2.8 min on 32 vCPUs (AMD EPYC).", "VASP, vdW-DF2 single point with band energies (30 atoms, 48 k-points, bands at 49 k-points): 2.4 min on 32 vCPUs (AMD EPYC).", "Together these used 4.1 vCPU-hours."]}}